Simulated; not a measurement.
{"formula": "La4Te3S4", "space_group": "C2/m", "property": "relaxed structure and formation energy", "method": {"name": "r²SCAN+rVV10", "program": "dft", "known_error": "On compounds with a large volume per atom in our tests, it missed measured formation enthalpies by 0.06 eV per atom and volumes by 1.7% on average. Its competing phases and elements may have used one too. Put on one zero, their energies agreed within 0.13 meV per atom in nine of ten, but about one magnetic run in fifty ended in another state."}, "notes": ["A learned potential took the relaxation's first steps, and DFT finished it. No distortion of lower symmetry was looked for, except any that an order of spins or orbitals brings, so the crystal may be unstable against one.", "The values with spin–orbit coupling rest on a further run, with no atom moved. All the others leave it out.", "The hull is built from a list of measured and predicted phases of these elements, in the same method. Most of those were relaxed by a learned potential and then loosely by DFT, which in a few left the potential's cell as it was.", "A label such as Te1 counts that element's sites, in the structure's order.", "The formation energy is relative to double hcp La, trigonal Te and orthorhombic S₈.", "Our list of phases has no other structure of this formula, so none was compared.", "The gap in r²SCAN+rVV10 is typically 20 to 30% too narrow, by our tests."], "structure": {"cell": {"a": 7.026, "b": 14.578, "c": 7.009, "beta": 100.59}, "sites": [["La", "8j", 0.2425, 0.3416, 0.7464], ["Te", "2a", 0, 0, 0], ["Te", "4i", 0.3696, 0, 0.6298], ["S", "4g", 0, 0.2759, 0], ["S", "4h", 0, 0.2184, 0.5]], "relaxed_in": "r²SCAN+rVV10", "before_relaxation": {"source": "a guess, made by putting other elements into another crystal's structure, and relaxing or resizing it with learned potentials", "space_group": "C2/m", "cell": {"a": 7.049, "b": 14.678, "c": 7.04, "beta": 100.42}, "sites": [["La", "8j", 0.2429, 0.3417, 0.7463], ["Te", "2a", 0, 0, 0], ["Te", "4i", 0.3712, 0, 0.6294], ["S", "4g", 0, 0.2771, 0], ["S", "4h", 0, 0.2187, 0.5]]}}, "values": {"formation_energy_eV_per_atom": -2.11, "energy_above_hull_meV_per_atom": 28, "cohesive_energy_eV_per_atom": 5.45, "band_gap_eV": 1.98, "gap_is_direct": false, "least_direct_gap_eV": 2.05, "density_g_per_cm3": 5.02, "volume_Å3_per_atom": 32.08, "magnetic_order": "none", "formation_energy_with_spin_orbit_eV_per_atom": -2.108, "band_gap_with_spin_orbit_eV": 1.91, "least_direct_gap_with_spin_orbit_eV": 1.97, "dimensions_of_bonding": 3, "is_polar": false, "nearest_neighbours_Å": {"Te–Te": 2.81, "La–S": 2.83, "La–Te": 3.25}, "neighbours": {"La": "4 S (1 at 2.83, 1 at 2.84 and 2 at 2.86 Å) and 3 Te (1 at 3.25, 1 at 3.47 and 1 at 3.48 Å)", "Te1": "4 La at 3.25 Å", "Te2": "1 Te at 2.81 Å and 4 La (2 at 3.47 and 2 at 3.48 Å)", "S1": "4 La (2 at 2.84 and 2 at 2.86 Å)", "S2": "4 La (2 at 2.83 and 2 at 2.86 Å)"}, "lowest_mixture_of_other_formulas": [{"formula": "La2TeS2", "space_group": "P-3m1", "share_of_atoms": 0.455, "formation_energy_eV_per_atom": -2.344, "structure_is_by_analogy": true}, {"formula": "La2S3", "space_group": "Pnma", "share_of_atoms": 0.303, "formation_energy_eV_per_atom": -2.538, "structure_is_from": "the Materials Project"}, {"formula": "LaTe3", "space_group": "Cmcm", "share_of_atoms": 0.242, "formation_energy_eV_per_atom": -1.253, "structure_is_from": "the Materials Project"}], "energy_above_that_mixture_meV_per_atom": 28}, "notes_on_the_results": {"notes": ["Through its 3 Te and 4 S, La shares faces with 2 La, edges with 6 La, and corners with 3 La.", "The relaxed crystal is itself among the listed phases, one built by analogy with a form of Dy₄Te₃S₄.", "No moments survive from a start with parallel spins.", "The band gap is indirect, from the zone-boundary point k = (0.5, 0.5, 0) to a point near k = (0.25, 1, −0.27). The least direct gap lies at the zone-boundary point k = (0, 0, 0.5). Here k is in the reciprocal axes of the conventional cell."]}, "run_times": {"relaxation_and_ground_state": ["The learned potential PET-MAD, first guess at the structure, which DFT may not use (11 atoms): 8 s on 4 vCPUs (AMD EPYC).", "r²SCAN+rVV10 single point, 2 runs (11 atoms): 11 s (3×3×3 k-mesh) and 25 s (36 k-points, spin-polarised) on 4 vCPUs (AMD EPYC).", "r²SCAN+rVV10 single point (11 atoms, 135 k-points): 12 s on 16 vCPUs (AMD EPYC).", "r²SCAN+rVV10 relaxation (11 atoms, 36 k-points, 5 steps): 8 s on 16 vCPUs (AMD EPYC).", "r²SCAN+rVV10 single point with band energies, 2 runs (11 atoms, 32 k-points): 10 s (bands at 73 k-points) and 11 s (bands at 53 k-points) on 16 vCPUs (AMD EPYC).", "r²SCAN+rVV10 single point with band energies, 2 runs (11 atoms, 32 k-points, bands at 15 k-points): 14 to 17 s each on 4 vCPUs (AMD EPYC).", "r²SCAN+rVV10+SOC single point with band energies (11 atoms, 3×3×3 k-mesh, bands at 10 k-points): 17 s on 16 vCPUs (AMD EPYC).", "Together these used 20 vCPU-minutes."]}}